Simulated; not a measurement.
{"formula": "CaPb3S4", "space_group": "Cmmm", "property": "band gap", "method": {"name": "HSE06, without phonons or spin–orbit coupling, but for the values that name the coupling", "program": "dft", "known_error": "In our tests on 56 compounds of Tl, Pb or Bi, HSE06 without spin–orbit coupling missed the measured gap by 0.5 eV on average, and was usually too wide."}, "notes": ["The change that spin–orbit coupling makes to the gap is from HSE06 made self-consistent with it.", "The gap with the coupling is the one to compare with measurement.", "In our tests on 16 gaps under 4 eV, HSE06 with the coupling was 0.2 eV narrower than measured on average, and it can be 1 eV narrower in an ionic crystal.", "Coordinates of k are in the reciprocal axes of the conventional cell.", "The remaining notes are on the crystal's structure and ground state.", "The ground state's two gaps alone don't show whether spin–orbit coupling has inverted the bands."], "caution": "Some of these results are doubtful; see the notes after them.", "structure": {"cell": {"a": 8.346, "b": 11.77, "c": 4.151}, "sites": [["Ca", "2a", 0, 0, 0], ["Pb", "2b", 0.5, 0, 0], ["Pb", "4f", 0.25, 0.25, 0.5], ["S", "4h", 0.2391, 0, 0.5], ["S", "4i", 0, 0.2441, 0]], "relaxed_in": "r²SCAN+rVV10", "starting_structure": "a calculated one from the Alexandria database"}, "values": {"band_gap_eV": 1.02, "gap_type": "indirect", "valence_top_at": "Γ", "conduction_bottom_at": "zone-boundary point k = (0, 1, 0.5)", "least_direct_gap_eV": 1.06, "least_direct_gap_at": "Γ", "band_gap_with_spin_orbit_eV": 0.36, "least_direct_gap_with_spin_orbit_eV": 0.4}, "ground_state": {"method": "r²SCAN+rVV10", "program": "dft", "energy_above_hull_meV_per_atom": 15, "band_gap_eV": 0.81, "band_gap_with_spin_orbit_eV": 0.18, "magnetic_order": "none"}, "notes_on_the_results": {"notes": ["In so narrow a gap the coupling may have inverted the bands, which this calculation doesn't check."]}, "run_times": {"this_property": ["HSE06 single point with band energies (8 atoms, 105 k-points, bands at 1 k-point): 30 s on 16 vCPUs (Intel Xeon).", "HSE06 single point (8 atoms, 54 k-points): 18 s on 16 vCPUs (Intel Xeon).", "HSE06+SOC single point (8 atoms, 54 k-points): 2.0 min on 16 vCPUs (Intel Xeon).", "HSE06+SOC single point with band energies (8 atoms, 54 k-points, bands at 4 k-points): 3.5 min on 16 vCPUs (Intel Xeon).", "Together these used 1.7 vCPU-hours."]}}